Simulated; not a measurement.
{"formula": "ScZr5", "space_group": "Amm2", "property": "Bader charges", "method": {"name": "r²SCAN, with Bader's analysis of an all-electron density by linearised augmented plane waves (LAPW), on the structure that was relaxed by PAW", "program": "The DFT code, after a first analysis in the DFT code", "known_error": "LAPW is used since a first analysis by PAW showed a very flat density between the atoms. There a small change of the density can create, remove or multiply the electrons outside the atoms, and the DFT code warns that even a small error or strain can change an atom's charge by over 1 e. We give no figure for LAPW's own error, and these values are for one functional, one volume and one k-mesh, and for its default basis. A larger basis can still change or remove a faint maximum."}, "notes": ["Sites are numbered by element in the order of the structure's list, and are given only where an element's atoms differ by 0.05 e or more.", "A Bader charge is not an oxidation state: in a salt it's usually smaller, and in an alloy it also counts how the atoms share the space.", "Our own script averages the atoms' charges, and gives any maximum of the density on a bond between two like atoms of a non-metal or metalloid to those atoms.", "Electrons between the atoms, as in an electride, count as an atom's unless the density has a maximum there."], "values": {"mean_charges_e": {"Sc": 1.13, "Zr": -0.22}, "charges_of_unlike_sites_e": {"Zr1": -0.22, "Zr2": -0.22, "Zr3": -0.19, "Zr4": -0.32, "Zr5": -0.14}, "mean_basin_volumes_Å3": {"Sc": 14.2, "Zr": 25.4}, "electrons_outside_the_atoms_per_formula_unit": 0.03}, "structure": {"cell": {"a": 5.131, "b": 3.248, "c": 16.968}, "sites": [["Sc", "2a", 0, 0, 0], ["Zr", "2a", 0, 0, 0.332], ["Zr", "2a", 0, 0, 0.6657], ["Zr", "2b", 0.5, 0, 0.1099], ["Zr", "2b", 0.5, 0, 0.4419], ["Zr", "2b", 0.5, 0, 0.7763]], "relaxed_in": "r²SCAN", "starting_structure": "a calculated one from the Alexandria database"}, "ground_state": {"method": "r²SCAN", "program": "dft", "energy_above_hull_meV_per_atom": 21, "magnetic_order": "none"}, "notes_on_the_results": {"notes": ["The density has maxima away from the nuclei, whose 0.03 electrons per formula unit belong to no atom.", "The cell's one such maximum is faint: on the way to a nearby nucleus the density falls by only 0.001%. The charges of a formula unit's atoms add up to the electrons outside the atoms, and so depend on it too.", "A run by PAW on the same build, with a cutoff of 700 eV, has 0.02 electrons per formula unit outside the atoms, and the same charges within 0.01 e.", "The remaining notes are on the crystal's structure and ground state.", "Another structure of this formula, one built by analogy with a form of ScHf₅, in space group P-62m, lies 7 meV per atom below the crystal."]}, "run_times": {"this_property": ["r²SCAN single point with Bader charges (6 atoms, 630 k-points): 63 s on 4 vCPUs (Intel Xeon).", "r²SCAN all-electron LAPW single point with Bader charges (6 atoms, 630 k-points): 3.2 min on 4 vCPUs (Intel Xeon).", "r²SCAN single point with Bader charges (6 atoms, 630 k-points, 700 eV cutoff): 31 s on 4 vCPUs (Intel Xeon).", "Together these used 19 vCPU-minutes."]}}